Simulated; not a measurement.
{"formula": "Ag5BiSe4", "space_group": "Immm", "property": "lattice thermal conductivity", "of": {"temperature_K": 300}, "method": {"name": "harmonic phonons by finite displacements in r²SCAN", "program": "Our DFT code for the forces and phonopy 4.13 for the interpolation, with our own scripts for the force constants and sums", "known_error": "In our tests of r²SCAN, 11 of 136 crystals with a measured structure had an imaginary mode, and in 7 crystals whose lowest mode was at 20i to 73i cm⁻¹, VASP's lay within 9 cm⁻¹ of it."}, "notes": ["Wavevectors q are in the reciprocal axes of the conventional cell.", "The vibrations are calculated without spin–orbit coupling, which can shift them with such heavy atoms.", "The remaining notes are on the crystal's structure and ground state.", "The ground state's two gaps alone don't show whether spin–orbit coupling has inverted the bands.", "r²SCAN puts Cu's and Ag's filled d levels too high, so such a compound's gap is typically 0.6 to 1.1 eV too narrow, and can close.", "With spin–orbit coupling a gap in r²SCAN is usually too narrow, unless the bands are inverted, so it needn't be nearer the real one than the gap without."], "caution": "Some of these results are doubtful; see the notes after them.", "structure": {"cell": {"a": 4.201, "b": 7.877, "c": 14.607}, "sites": [["Ag", "2a", 0, 0, 0], ["Ag", "8l", 0, 0.2334, 0.3161], ["Bi", "2d", 0.5, 0, 0.5], ["Se", "4h", 0, 0.2701, 0.5], ["Se", "4j", 0.5, 0, 0.2974]], "relaxed_in": "r²SCAN", "starting_structure": "a calculated one from the Alexandria database"}, "values": {"conductivity_W_per_m_K": null}, "ground_state": {"method": "r²SCAN", "program": "our DFT code", "energy_above_hull_meV_per_atom": 65, "magnetic_order": "none"}, "notes_on_the_results": {"notes": ["No conductivity was calculated, since the Boltzmann equation needs every phonon to be real.", "With so small a gap the electrons are smeared by 0.15 eV, as a metal's are, which can put some of them across it.", "There are imaginary modes at 5 of the 5 wavevectors that were calculated. The lowest calculated mode is 113i cm⁻¹ at q = (0, 1/2, 1/2). It has 89% of its kinetic energy on Se and 11% on Bi, and moves the atoms mostly along a. Se moves furthest. So the crystal would distort at 0 K, unless zero-point motion prevents it. Heat can make such a structure stable, which harmonic phonons can't show."]}, "run_times": {"this_property": ["Our DFT code, r²SCAN single point, 48 runs: from 20 s (10 atoms, 256 k-points) to 2.5 min (20 atoms, 128 k-points) on 16 vCPUs, summing to 46 min.", "phonopy, phonon spectrum and thermal properties from given force constants (10 atoms): 1 s on 4 vCPUs (AMD EPYC).", "phonopy, phonon density of states from given force constants (10 atoms): 2 s on 4 vCPUs (AMD EPYC).", "Together these used 12 vCPU-hours."]}}